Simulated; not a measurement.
{"formula": "K2Ca(CO3)2", "space_group": "R-3m", "property": "band gap under pressure", "method": {"name": "r²SCAN, from cells of slightly less and more volume with the shape and atoms relaxed, at 0 K", "program": "dft", "known_error": "In our tests of r²SCAN on nine mostly stiff crystals without moments, the gap's dE/d ln V was on average 1.0 eV from the measured one and its dE/dP 7 meV per GPa, though a soft crystal's error per GPa can be many times that."}, "notes": ["The remaining notes are on the crystal's structure and ground state.", "The gap in r²SCAN is typically 20 to 30% too narrow, by our tests."], "caution": "Some of these results are doubtful; see the notes after them.", "structure": {"cell": {"a": 5.381, "c": 17.994}, "sites": [["K", "6c", 0, 0, 0.2088], ["Ca", "3a", 0, 0, 0], ["C", "6c", 0, 0, 0.4125], ["O", "18h", 0.1382, 0.8618, 0.5871]], "relaxed_in": "r²SCAN", "starting_structure": "a measured one from the Crystallography Open Database"}, "values": {"gap_slope_with_pressure_meV_per_GPa": null, "gap_slope_with_log_volume_eV": null, "least_direct_gap_slope_with_log_volume_eV": null, "hydrostatic_bulk_modulus_GPa": 48.0}, "measured": ["The measured bulk modulus is 48.8 GPa, at 298 K, by x-ray diffraction under pressure, on a single crystal (Likhacheva et al., 2024).", "A bulk modulus that is fitted to volumes under pressure depends on how fast the fit lets it rise with pressure, and can be off by several per cent. At room temperature it also tends to lie below its value at 0 K.", "Measured: bulk modulus 46.9 GPa (single crystal, 295 K, single-crystal and powder synchrotron XRD in a diamond anvil cell)."], "ground_state": {"method": "r²SCAN", "program": "dft", "energy_above_hull_meV_per_atom": 0, "band_gap_eV": 5.14, "magnetic_order": "none"}, "notes_on_the_results": {"notes": ["With 2% less and more volume (steps of 0.02 in ln V), and the shape and atoms relaxed, the pressure changes by +1.01 and −0.91 GPa, which is a bulk modulus of 48.0 GPa. Each 1% of volume changes a by 0.15% and c by 0.70%.", "The r²SCAN gap changes by +65 meV when squeezed and by −84 meV when stretched. Those make no single slope. The squeezed side alone gives a dE/d ln V of −3.23 eV and the stretched side −4.19, and neither counts as a result.", "The least direct gap changes by +65 meV when squeezed and by −84 meV when stretched. Those make no single slope. The squeezed side alone gives a dE/d ln V of −3.23 eV and the stretched side −4.19, and neither counts as a result."]}, "run_times": {"this_property": ["r²SCAN relaxation in a fixed cell, 5 runs (11 atoms, 245 k-points): from 5 s (2 steps) to 9 s (4 steps) on 16 vCPUs (AMD EPYC), summing to 36 s.", "r²SCAN single point with band energies, 3 runs (11 atoms, 108 k-points): from 8 s (bands at 39 k-points) to 9 s (bands at 38 k-points) on 4 vCPUs (AMD EPYC), summing to 26 s.", "Together these used 11 vCPU-minutes."]}}